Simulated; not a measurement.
{"formula": "Ca2RuSn3", "space_group": "P6_3/mmc", "property": "Bader charges", "method": {"name": "r²SCAN, with Bader's analysis of the density", "program": "our DFT code", "known_error": "In our tests on over 100 crystals, our DFT code's and VASP's mean charges of an element differed by 0.01 e in the median, and by about 0.3 e at most, in perchlorates, where our DFT code's match a calculation with all the electrons."}, "notes": ["A Bader charge is not an oxidation state: in a salt it's usually smaller, and in an alloy it also counts how the atoms share the space.", "Our own script averages the atoms' charges, and gives any maximum of the density on a bond between two like atoms of a non-metal or metalloid to those atoms.", "Electrons between the atoms, as in an electride, count as an atom's unless the density has a maximum there.", "The values leave out spin–orbit coupling."], "caution": "The crystal's structure or ground state is in some doubt; see the notes after the results.", "structure": {"cell": {"a": 6.047, "c": 8.839}, "sites": [["Ca", "4f", "1/3", "2/3", 0.054], ["Ru", "2a", 0, 0, 0], ["Sn", "6h", 0.834, 0.668, 0.25]], "relaxed_in": "r²SCAN", "starting_structure": "a calculated one from the Alexandria database"}, "values": {"mean_charges_e": {"Ca": 1.34, "Ru": -0.88, "Sn": -0.6}, "mean_basin_volumes_Å3": {"Ca": 14.8, "Ru": 24.8, "Sn": 28.5}}, "ground_state": {"method": "r²SCAN", "program": "our DFT code", "energy_above_hull_meV_per_atom": 71, "magnetic_order": "none"}, "notes_on_the_results": {"notes": ["The remaining notes are on the crystal's structure and ground state.", "The ground state's bands, in r²SCAN, touch or overlap only slightly, and that functional can close a real gap."]}, "run_times": {"this_property": ["Our DFT code, r²SCAN single point with Bader charges (12 atoms, 384 k-points): 30 s on 4 vCPUs (AMD EPYC)."]}}